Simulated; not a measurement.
{"formula": "Ca12Al14O33", "space_group": "I-4", "property": "the band gap in LAK, TASK, mTASK or HLE17, semilocal stand-ins for a hybrid", "method": {"name": "a meta-GGA made for gaps, starting from the crystal as relaxed in r²SCAN", "program": "VASP 6.6.1", "settings": {"functional": "HLE17"}, "run_in": "HLE17", "in_general": "Each meta-GGA is self-consistent on the ground state's structure and magnetic order, without spin–orbit coupling. Against measured gaps, our mean signed errors for s–p semiconductors and for insulators over 4.5 eV were: TASK +0.1 and −0.5 eV, mTASK +0.4 and +0.5, LAK −0.2 and −2.4, HLE17 −0.3 and −1.7, and r²SCAN −0.6 and −2.5. All were low for oxides with empty d shells, and TASK averaged −0.7 in oxides and fluorides. VASP gives the levels, and our own scripts find the band edges. Any check in GPAW calls Libxc through a wrapper of our own for LAK and HLE17, and makes some of its PAW files afresh.", "caveats": ["HLE17's authors scaled its exchange and correlation empirically, partly to match semiconductors' measured band gaps, and this crystal may have been among those used.", "The real crystal has an extra oxide ion in a sixth of its cages, at random. This is an ordered model of it."]}, "values": {"band_gap_in_HLE17_in_eV": 2.98, "excess_of_the_least_direct_gap_over_the_band_gap_in_HLE17_in_eV": 0}, "structure": {"cell": {"a": 12.002, "c": 11.903}, "sites": [["Ca", "4e", 0, 0, 0.3213], ["Ca", "4f", 0, 0.5, 0.5144], ["Ca", "8g", 0.1113, 0.2468, 0.1227], ["Ca", "8g", 0.1352, 0.7543, 0.6232], ["Al", "2a", 0, 0, 0], ["Al", "2c", 0, 0.5, 0.25], ["Al", "8g", 0.0165, 0.7692, 0.8567], ["Al", "8g", 0.0181, 0.7304, 0.3925], ["Al", "8g", 0.1259, 0.2504, 0.6256], ["O", "2b", 0, 0, 0.5], ["O", "8g", 0.0353, 0.192, 0.7232], ["O", "8g", 0.0373, 0.308, 0.5249], ["O", "8g", 0.058, 0.5972, 0.3411], ["O", "8g", 0.0594, 0.8932, 0.9207], ["O", "8g", 0.0675, 0.3181, 0.9364], ["O", "8g", 0.0691, 0.1938, 0.3068], ["O", "8g", 0.1473, 0.7114, 0.816], ["O", "8g", 0.1534, 0.7797, 0.4273]], "relaxed_in": "r²SCAN", "starting_structure": "a calculated one from the Alexandria database"}, "notes_on_the_results": {"notes": ["Band gap in HLE17, by VASP, on the structure that r²SCAN gave: 2.98 eV, direct, at Γ.", "Band gap in r²SCAN itself, by our DFT code in the ground state: 2.26 eV, direct, at Γ."]}, "run_times": {"this_calculation": ["VASP, HLE17 ground state and band-edge search (59 atoms, 16 k-points): 27 min on 16 vCPUs (AMD EPYC)."]}}